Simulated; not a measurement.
{"formula": "MoSb2O6", "space_group": "P-1", "property": "Bader charges", "method": {"name": "r²SCAN, with Bader's analysis of the density", "program": "our DFT code", "known_error": "In our tests on over 100 crystals, our DFT code's and VASP's mean charges of an element differed by 0.01 e in the median, and by about 0.3 e at most, in perchlorates, where our DFT code's match a calculation with all the electrons."}, "notes": ["Sites are numbered by element in the order of the structure's list, and are given only where an element's atoms differ by 0.05 e or more.", "A Bader charge is not an oxidation state: in a salt it's usually smaller, and in an alloy it also counts how the atoms share the space.", "Our own script averages the atoms' charges, and gives any maximum of the density on a bond between two like atoms of a non-metal or metalloid to those atoms.", "The values leave out spin–orbit coupling.", "The remaining notes are on the crystal's structure and ground state.", "The gap in r²SCAN is typically 20 to 30% too narrow, by our tests."], "structure": {"cell": {"a": 7.534, "b": 7.561, "c": 10.18, "alpha": 70.37, "beta": 70.96, "gamma": 83.29}, "sites": [["Mo", "2i", 0.2229, 0.2765, 0.0152], ["Mo", "2i", 0.2725, 0.7799, -0.001], ["Sb", "2i", 0.0614, 0.1256, 0.6752], ["Sb", "2i", 0.1314, 0.5622, 0.6706], ["Sb", "2i", 0.3806, 0.9202, 0.3349], ["Sb", "2i", 0.4228, 0.3717, 0.3332], ["O", "2i", 0.0219, 0.7345, 0.9405], ["O", "2i", 0.0841, 0.728, 0.1856], ["O", "2i", 0.1278, 0.798, 0.4325], ["O", "2i", 0.1953, 0.3739, 0.5638], ["O", "2i", 0.2363, 0.0232, 0.9413], ["O", "2i", 0.2437, 0.0831, 0.183], ["O", "2i", 0.2568, 0.4689, 0.0643], ["O", "2i", 0.2724, 0.4, 0.8133], ["O", "2i", 0.3088, 0.1146, 0.4353], ["O", "2i", 0.3859, 0.6879, 0.5611], ["O", "2i", 0.3983, 0.7556, 0.8162], ["O", "2i", 0.469, 0.7628, 0.0596]], "relaxed_in": "r²SCAN", "starting_structure": "a measured one from the Crystallography Open Database"}, "values": {"mean_charges_e": {"Mo": 2.84, "Sb": 2.03, "O": -1.15}, "charges_of_unlike_sites_e": {"O1": -1.0, "O2": -1.19, "O3": -1.28, "O4": -1.29, "O5": -0.99, "O6": -1.17, "O7": -1.01, "O8": -1.16, "O9": -1.28, "O10": -1.29, "O11": -1.14, "O12": -1.0}, "mean_basin_volumes_Å3": {"Mo": 8.9, "Sb": 19.1, "O": 13.7}}, "ground_state": {"method": "r²SCAN", "program": "our DFT code", "energy_above_hull_meV_per_atom": 0, "magnetic_order": "none"}, "run_times": {"this_property": ["Our DFT code, r²SCAN single point with Bader charges (36 atoms, 84 k-points): 31 s on 16 vCPUs (AMD EPYC)."]}}